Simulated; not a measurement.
{"fragment": "HI", "formula": "HI", "covered_by": "CH2CHCHCH2*, 2 in the cell, or 2.0 a nm²", "face": "Ru(0001)", "about": "Part of a network of reactions for the thermal atomic layer deposition of Ru on itself. The slab was cut from the crystal at rev-vdW-DF2's lattice (a = 2.711, c = 4.276 Å), and is 6.4 Å thick, with its lowest 50% of atoms held. In rev-vdW-DF2's tests of this slab with Cl, CO and an adatom, a finer k-mesh than the energies' moved an energy of adsorption by up to 0.01 eV (0.5%), a wider cell (where the site was the same) by 0.01 eV (0.6%), and more held layers by 0.07 eV (3.3%), where the percentages are of those energies' mean size.", "method": "Plane-wave PAW DFT in our DFT code. rev-vdW-DF2 made the structures and vibrations, from starts that learned potentials proposed, and r²SCAN+rVV10, optB88-vdW and RPBE are single points on those structures. optB88-vdW is close kin to rev-vdW-DF2, so their agreement shows little. RPBE has no dispersion, so it binds large fragments too weakly, to the slab and to each other. A star marks what is adsorbed. Energies are electronic, with no zero-point energy unless they say so. PET-MAD ran with D3 dispersion. The slab is Ru64, with its lowest 32 atoms held, in a cell of 1.02 nm² by 22.5 Å, with a dipole correction. Its k-mesh is 2×2 shifted for structures and 3×3 shifted for energies, which are extrapolated from a Gaussian smearing of 0.2 eV. Each energy had a search for lower electronic states. rev-vdW-DF2's also tested for a magnet, and the other methods have spin only where it found one. In a bond or a structure the slab's atoms are marked (s) and the layer's (l), and z is from the slab's highest atom under the layer alone. Atoms count as bonded within 1.22 times the sum of their covalent radii plus 0.1 Å, and hollows of different stacking aren't told apart. Wavenumbers are with the slab held still, so by the reduced mass the stretch of a bond to one of its atoms is too low, by up to about half where that atom is much the lighter. The layer is held still too, so the stretch of a heavy atom's bond to one of its light atoms can be several times too low. The layer's copies are spectators, and whatever the equation names is added to them. Every structure has that same count, which stay whole on the slab but are arranged anew, and its energy is taken against the layer alone, as its own search arranged it, which needn't be the lowest way. What is added can squeeze the spectators into the rest of a small cell, which can cost more than on a wide face at this coverage. Only a metal atom that is added, bare or in a complex, may bond to spectators, and not if one of its ligands is their like. Any other bond to one counts as another species, and so as another step. Whether such a layer would form, or last at a process's temperature, isn't tested here.", "the_layer_alone_in_rev-vdW-DF2": {"copies_by_their_bonds": {"C to 1 Ru (×2); C to 2 Ru; C to 3 Ru": 2}}, "known_errors": ["Against 9 binding energies of H, O and small molecules on Ru, Rh and Ir, derived from measurements, the mean absolute error was 0.33 eV (29% of the mean size) in rev-vdW-DF2, 0.49 (43%) in r²SCAN+rVV10, 0.33 (29%) in optB88-vdW and 0.29 (25%) in RPBE. In rev-vdW-DF2, all of them were too strong. RPBE's error is mostly that of NH₃ and two alkanes, which it binds too weakly or not at all. In rev-vdW-DF2, 7 differences between them of over 0.2 eV (0.61 on average) were 25% off, and 100% had the right sign. So rev-vdW-DF2 missed our pass mark (0.2 eV and 25%, with differences under 50% off and 85% right in sign). Trends between faces are barely tested. No measured case had a halogen, a precursor or a large ligand, or was on Mo or a compound.", "That check is of clean faces. Among spectators only two values were checked, water's binding among O on Ru and CO's barrier to burning among O on Rh (with 0.44 of a layer, against the measured 0.5), and the mean absolute error was 0.18 eV (20% of the mean size) in rev-vdW-DF2, 0.33 (37%) in r²SCAN+rVV10, 0.18 (21%) in optB88-vdW and 0.27 (30%) in RPBE. These are too few for a pass.", "A lower arrangement may exist. A fragment that is no step's reactant has seldom had such a start.", "Of 161 random states and tops on covered faces, a search twice as long from another seed found one lower by over 0.1 eV for 29 (18%), by 1.12 eV at most, and only a higher one for 25. It found one for 1 of the 2 that had none.", "In 14 random cases with no spin in the narrower cells, VASP's r²SCAN+rVV10 gave the saddles' heights over their two ends within 0.008 eV of this program's on average (1.0% of their mean size), and 0.04 eV at worst."], "search": "The learned potential PET-MAD relaxed 72 starts, and then 32 changes to the lowest. Some were set aside, as it broke up (23 starts). Another learned potential relaxed the lowest again. DFT relaxed 5 of the proposed structures.", "reaction": "HI(g) → HI*", "its_energy_eV": {"covered": {"rev-vdW-DF2": -0.71, "r²SCAN+rVV10": -0.81, "optB88-vdW": -0.69, "RPBE": 0.05, "range": "0.86 eV, 152% of their mean size (0.12 eV without RPBE)", "signs": "differ, but only by RPBE's"}, "clean": {"rev-vdW-DF2": -0.78, "r²SCAN+rVV10": -0.9, "optB88-vdW": -0.77, "RPBE": -0.17}}, "rise_from_the_clean_face_eV": {"rev-vdW-DF2": 0.06, "r²SCAN+rVV10": 0.08, "optB88-vdW": 0.07, "RPBE": 0.23, "range": "0.17 eV, 155% of their mean size (0.02 eV without RPBE)", "signs": "agree"}, "in_rev-vdW-DF2": {"bonded": "I to 3 Ru", "bonded_on_the_clean_face": "I to 1 Ru", "bonds_to_the_slab_Å": {"I1–Ru(s)": [2.7, 2.74, 3.15]}, "own_bonds_Å": {"I1–H2": 1.76}, "bader_charge_e": -0.01, "bader_charges_e": {"I1": 0.14, "H2": -0.15}, "work_function_eV": {"the_layer_alone": 3.98, "with_it": 3.79}, "wavenumbers_cm-1": "41 59 102 321 373 1390", "to_the_nearest_spectators_Å": ["I1–H(l) 3.45", "I1–H(l) 3.65"], "structure_Å": "I1 0.00 0.00 2.30; H2 -1.34 0.73 3.19; Ru(s) -0.91 -1.00 -0.04; Ru(s) 1.84 -1.02 -0.04; Ru(s) 0.48 1.35 -0.03; H(l) -0.03 3.44 2.61; H(l) 0.15 -3.64 2.00"}, "doubts": ["Some of these results are doubtful; see the notes after them."], "notes_on_the_results": {"doubts": ["In rev-vdW-DF2 2 of 3 starts of HI* on the clean face didn't stay as they were. The lowest of those became H* + I*, 2.30 eV below the given state, which may be short-lived."]}, "run_times": ["a search for a fragment's layers with the learned potential PET-MAD (124 atoms): 1,649 s on 16 vCPUs (AMD EPYC).", "anneals by molecular dynamics, and relaxations with a learned potential, and not DFT (84 atoms): 85 s on one shared H100.", "relaxations with a learned potential, and not DFT, 2 runs (84 to 86 atoms): 1 to 2 s each on one shared H100.", "rev-vdW-DF2 relaxation of a slab in our DFT code, 9 runs (84 to 86 atoms): 66 to 225 s each on 16 vCPUs (AMD EPYC, Intel Xeon).", "rev-vdW-DF2 single point on a slab in our DFT code, with a search for lower electronic states, 4 runs (84 to 86 atoms): 41 to 842 s each on 16 vCPUs (AMD EPYC, Intel Xeon).", "a search for a fragment's poses with the learned potential PET-MAD (66 atoms): 152 s on 16 vCPUs (AMD EPYC).", "a search for a fragment's poses among spectators with the learned potential PET-MAD (86 atoms): 309 s on 16 vCPUs (AMD EPYC).", "r²SCAN+rVV10 single point on a slab in our DFT code, with a search for lower electronic states, 2 runs (84 to 86 atoms): 126 to 284 s each on 16 vCPUs (AMD EPYC, Intel Xeon).", "optB88-vdW single point on a slab in our DFT code, with a search for lower electronic states, 2 runs (84 to 86 atoms): 75 to 76 s each on 16 vCPUs (AMD EPYC, Intel Xeon).", "RPBE single point on a slab in our DFT code, with a search for lower electronic states, 2 runs (84 to 86 atoms): 55 to 71 s each on 16 vCPUs (Intel Xeon).", "rev-vdW-DF2 force constants of an adsorbate by finite differences in our DFT code (86 atoms): 183 s on 16 vCPUs (AMD EPYC)."]}